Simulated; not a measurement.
{"formula": "CsAgHfTe3", "space_group": "P2_1/m", "property": "point defect", "of": {"defect": "Sr on Ag's site"}, "method": {"name": "HSE06 supercell at one k-point, with the atoms held where r²SCAN+rVV10 left them after a search in PBEsol, and corrected for its size", "program": "VASP 6.6.1, with our DFT code for the band gap and the permittivities, and pydefect 0.10.1 for the correction"}, "notes": ["Only the nearest neighbours are listed, so longer bonds may be left out.", "A shallow level's depth isn't the hybrid's own, since the model takes its mass and permittivity from the study in r²SCAN.", "The remaining notes are on the crystal's structure and ground state.", "r²SCAN+rVV10 puts Cu's and Ag's filled d levels too high, so such a compound's gap is typically 0.6 to 1.1 eV too narrow, and can close.", "With spin–orbit coupling a gap in r²SCAN+rVV10 is usually too narrow, so it needn't be nearer the real one than the gap without."], "caution": "Some of these results are doubtful; see the notes after them.", "structure": {"cell": {"a": 9.495, "b": 4.231, "c": 10.968, "beta": 113.51}, "sites": [["Cs", "2e", 0.2496, 0.25, 0.2774], ["Ag", "2e", 0.0723, 0.25, 0.6004], ["Hf", "2e", 0.6935, 0.25, 0.1632], ["Te", "2e", 0.1119, 0.25, 0.8663], ["Te", "2e", 0.5338, 0.25, 0.8705], ["Te", "2e", 0.7472, 0.25, 0.4348]], "relaxed_in": "r²SCAN+rVV10", "starting_structure": "a calculated one, made by putting other elements into a structure from the Materials Project or the Crystallography Open Database and relaxing it with the learned potential PET-OMat"}, "values": {"host_band_gap_eV": 0.77, "stable_charges": [1, 0], "transition_levels": [{"charges": "+1/0", "above_valence_band_eV": 0.73, "below_conduction_band_eV": 0.05, "kind": "shallow donor"}]}, "ground_state": {"method": "r²SCAN+rVV10", "program": "our DFT code", "energy_above_hull_meV_per_atom": 0, "magnetic_order": "none"}, "notes_on_the_results": {"notes": ["Charges from +1 to −1 were calculated, in a supercell of 48 atoms whose images lie 11.3 Å apart. There, at one mean-value k-point, away from Γ, VASP relaxed ten defect structures with PBEsol, and then, with r²SCAN+rVV10, the best at each charge that the defect held. A relaxation stops, often at its first step in the second functional, once it is predicted to gain under 4 meV more in the first or 8 meV in the second, and that gain is counted. One that runs out of steps may have up to 50 meV left. The size correction (after Kumagai and Oba) uses a static permittivity of 8 to 24 by axis, from our DFT code's perturbation theory with r²SCAN. That functional gives this crystal a direct gap of only 0.49 eV, so the permittivity is a rough one, from a coarse k-mesh that avoids the points of high symmetry.", "VASP then ran HSE06 on two of the defect's structures and on the perfect cell, with the atoms held. Those are the states that were stable in r²SCAN or might become so, and the hybrid hasn't tested any other charge. The valence-band top is the perfect cell's highest level, moved by r²SCAN's step from its k-point to the true top, and the gap of 0.8 eV is HSE06's by our DFT code. These values leave out spin–orbit coupling, which narrows the ground state's gap by 0.13 eV.", "As the Fermi level rises through the gap, the defect's charge goes from +1 to 0. (+1/0) is shallow: no deeper state of its electron was found, and a hydrogen-like model with a calculated band mass of 0.61 free-electron masses binds it by roughly 0.046 eV. No negative state was found to be stable in the gap.", "Counting from the valence-band top, the study from r²SCAN+rVV10's energies, in the same gap, has (+1/0) shallow, about 0.046 eV from the conduction-band bottom by a hydrogen-like model.", "At a charge of +1, it has 4 Te at 3.04 Å, 2 Ag at 3.15 Å and 2 Hf at 3.69 Å, where Ag had 4 Te at 2.79 to 2.89 Å, 2 Ag at 2.97 Å and 2 Hf at 3.40 Å.", "At a charge of −1 the extra electrons spread widely from each of the search's usual starting structures that settled in PBEsol, whose conduction band lies too low. A DX centre isn't ruled out."], "on_the_method": {"known_error": "Twenty donors' levels were 0.13 eV from measured ones on average, but the eight deeper than 0.1 eV were 0.3 off and the worst 1.2."}}, "run_times": {"this_property": ["Our DFT code, r²SCAN single point (12 atoms, 24 k-points): 13 s on 4 vCPUs (Intel Xeon).", "Our DFT code, r²SCAN single point (12 atoms, 120 k-points): 12 s on 16 vCPUs (Intel Xeon).", "Our DFT code, r²SCAN single point with band energies (12 atoms, 60 k-points, bands at 118 k-points): 37 s on 16 vCPUs (Intel Xeon).", "Our DFT code, r²SCAN single point with band energies, 2 runs (12 atoms): 26 s (48 k-points, bands at 4 k-points) and 41 s (60 k-points, bands at 21 k-points) on 4 vCPUs (Intel Xeon).", "Our DFT code, HSE06 single point, 2 runs (12 atoms, 48 k-points): 2.1 to 2.3 min each on 32 vCPUs (Intel Xeon).", "Our DFT code, r²SCAN DFPT permittivity and Born charges with their ground state (12 atoms, 30 k-points): 3.0 min on 16 vCPUs (AMD EPYC).", "Our DFT code, r²SCAN DFPT Γ-point phonons with their ground state (12 atoms, 30 k-points): 29 min on 16 vCPUs (Intel Xeon).", "pydefect, finite-size charge corrections, 10 runs: 2 to 3 s each on 4 vCPUs (Intel Xeon), summing to 21 s.", "Its runs, timed or not, include those on the perfect crystal, and the semilocal search for the defect's structures."]}}